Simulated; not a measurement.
{"formula": "Hf2ZrCo3", "space_group": "Cmmm", "property": "Bader charges", "method": {"name": "r²SCAN, with Bader's analysis of the density", "program": "our DFT code", "known_error": "In our tests on over 100 crystals, our DFT code's and VASP's mean charges of an element differed by 0.01 e in the median, and by about 0.3 e at most, in perchlorates, where our DFT code's match a calculation with all the electrons."}, "notes": ["A Bader charge is not an oxidation state: in a salt it's usually smaller, and in an alloy it also counts how the atoms share the space.", "Our own script averages the atoms' charges, and gives any maximum of the density on a bond between two like atoms of a non-metal or metalloid to those atoms.", "Electrons between the atoms, as in an electride, count as an atom's unless the density has a maximum there.", "The values leave out spin–orbit coupling.", "The remaining notes are on the crystal's structure and ground state.", "r²SCAN puts the magnetic metals Cr, Fe and Co too low in energy beside many of their compounds, so one that has been made can seem unstable, most of all where that element is among its competing phases.", "r²SCAN can give a metal moments that are too large, or that the real one lacks, and can choose the wrong order."], "structure": {"cell": {"a": 4.502, "b": 13.513, "c": 3.181}, "sites": [["Hf", "4i", 0, 0.3328, 0], ["Zr", "2a", 0, 0, 0], ["Co", "2c", 0.5, 0, 0.5], ["Co", "4j", 0, 0.1685, 0.5]], "relaxed_in": "r²SCAN", "starting_structure": "a calculated one from the Alexandria database"}, "values": {"mean_charges_e": {"Hf": 1.36, "Zr": 1.38, "Co": -1.37}, "mean_basin_volumes_Å3": {"Hf": 14.3, "Zr": 14.1, "Co": 18.0}}, "ground_state": {"method": "r²SCAN", "program": "our DFT code", "energy_above_hull_meV_per_atom": 2, "magnetic_order": "ferromagnetic"}, "run_times": {"this_property": ["Our DFT code, r²SCAN single point with Bader charges (6 atoms, 1,152 k-points, spin-polarised): 41 s on 16 vCPUs (AMD EPYC)."]}}